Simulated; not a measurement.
{"formula": "CaZrRuO6", "space_group": "P-31c", "property": "electric field gradients and quadrupole couplings", "method": {"name": "r²SCAN", "program": "dft", "known_error": "In our tests on 74 crystals, none a known magnet or with a U, 83 quadrupole couplings lay typically 10% from the measured ones, but small ones can be far off, and in four salts with nearly degenerate d orbitals Fe's Mössbauer splittings were mostly 1.6 to 3 times too large."}, "notes": ["The gradients are for atoms at rest. Vzz is the tensor's principal value of largest size. A coupling is the size of eQVzz/h, for the isotope's tabulated quadrupole moment Q (Stone, IAEA, INDC(NDS)-0833, 2021).", "The gradients are those of the magnetic state, whose order, uneven filling of the orbitals or slight distortion can give a site a gradient or an asymmetry that the structure's symmetry forbids. Where it makes a site's atoms differ, the largest is given. An NQR line leaves out the hyperfine field of that order, which would split it.", "The remaining notes are on the crystal's structure and ground state.", "Without a U, r²SCAN can turn an insulating oxide or halide with moments into a metal.", "r²SCAN can give a metal moments that are too large, or that the real one lacks, and can choose the wrong order."], "caution": "Some of these results are doubtful; see the notes after them.", "values": {"sites": {"Ca": {"Vzz_1e21_V_per_m2": -0.24, "asymmetry": 0.0, "isotope": "43Ca", "quadrupole_coupling_size_MHz": 0.232, "highest_NQR_line_MHz": 0.05}, "Zr": {"Vzz_1e21_V_per_m2": 5.48, "asymmetry": 0.0, "isotope": "91Zr", "quadrupole_coupling_size_MHz": 23.3, "highest_NQR_line_MHz": 6.99}, "Ru": {"Vzz_1e21_V_per_m2": 3.52, "asymmetry": 0.0, "isotope": "101Ru", "quadrupole_coupling_size_MHz": 39.1, "highest_NQR_line_MHz": 11.7}, "O": {"Vzz_1e21_V_per_m2": 4.64, "asymmetry": 0.53, "Vzz_axis": "towards a neighbouring Ru", "isotope": "17O", "quadrupole_coupling_size_MHz": 2.87, "highest_NQR_line_MHz": 0.821}}}, "structure": {"cell": {"a": 5.305, "c": 9.761}, "sites": [["Ca", "2b", 0, 0, 0], ["Zr", "2c", "1/3", "2/3", 0.25], ["Ru", "2d", "2/3", "1/3", 0.25], ["O", "12i", 0.0246, 0.3764, 0.6404]], "relaxed_in": "r²SCAN", "starting_structure": "a calculated one from the Alexandria database"}, "ground_state": {"method": "r²SCAN", "program": "dft", "energy_above_hull_meV_per_atom": 120, "magnetic_order": "ferromagnetic"}, "notes_on_the_results": {"notes": ["By Löwdin's projections, O's p orbital along the axis of Vzz holds 1.56 electrons, and the two across it 1.66 each on average. These counts move charge from anions to cations, so they compare only between sites with like neighbours, and to about 0.03 electron. In our tests an imbalance of under 0.2 electron followed the gradient poorly.", "At Ca, Zr and Ru, a coarser mesh of k-points may change the gradient by up to a quarter, or by 0.04 × 10²¹ V/m² where it is small.", "The remaining notes are on the crystal's structure and ground state.", "The Ru ions lie on a symmetry axis and, by a rough count from the net moment, may have their d level partly filled. Uniform strains that split it led to no clearly lower state, but no run started from a Jahn–Teller distortion that alternates from ion to ion. So r²SCAN could have missed a gap that needs such a distortion, or an order of the orbitals or charges.", "The ground state leaves out spin–orbit coupling, which is strong on Ru, and can change or remove the moments, and with them the order and any gap."]}, "run_times": {"this_property": ["r²SCAN single point with electric field gradients, 2 runs (18 atoms, spin-polarised): 28 s (500 k-points) and 41 s (1,008 k-points) on 16 vCPUs (AMD EPYC).", "r²SCAN single point (18 atoms, 600 k-points, spin-polarised): 33 s on 16 vCPUs (AMD EPYC).", "Together these used 27 vCPU-minutes."]}}